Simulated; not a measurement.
{"formula": "AgIn3P2Se2", "space_group": "P-4m2", "property": "point defect", "of": {"defect": "interstitial H"}, "method": {"name": "HSE06 supercell at one k-point, with the atoms held where r²SCAN+rVV10 left them after a search in PBEsol, and corrected for its size", "program": "VASP 6.6.1, with our DFT code for the band gap and the permittivities, and pydefect 0.10.1 for the correction", "known_error": "Hydrogen's levels were 0.09 eV from measured ones on average in eight semiconductors."}, "notes": ["Charges from +1 to −1 were calculated, in a supercell of 64 atoms whose images lie 11.8 Å apart. There, at one mean-value k-point, away from Γ, VASP relaxed twelve defect structures with PBEsol, and then, with r²SCAN+rVV10, the best at each charge that the defect held. A relaxation stops, often at its first step in the second functional, once it is predicted to gain under 4 meV more in the first or 8 meV in the second, and that gain is counted. One that runs out of steps may have up to 50 meV left. The size correction (after Kumagai and Oba) uses a static permittivity of 10.3 to 11.2 by axis, from our DFT code's perturbation theory with r²SCAN. That functional gives this crystal a direct gap of only 0.47 eV, so the permittivity is a rough one, from a coarse k-mesh that avoids the points of high symmetry.", "Only its likeliest places were calculated, so a lower one may have been missed. Only the nearest neighbours are listed, so longer bonds may be left out.", "A shallow level's depth isn't the hybrid's own, since the model takes its mass and permittivity from the study in r²SCAN.", "The remaining notes are on the crystal's structure and ground state.", "r²SCAN+rVV10 puts Cu's and Ag's filled d levels too high, so such a compound's gap is typically 0.6 to 1.1 eV too narrow, and can close."], "caution": "Some of these results are doubtful; see the notes after them.", "values": {"host_band_gap_eV": 0.94, "stable_charges": [1, 0], "transition_levels": [{"charges": "+1/0", "above_valence_band_eV": 0.93, "below_conduction_band_eV": 0.01, "kind": "shallow donor"}]}, "structure": {"cell": {"a": 4.175, "c": 12.172}, "sites": [["Ag", "1a", 0, 0, 0], ["In", "1d", 0, 0, 0.5], ["In", "2f", 0.5, 0.5, 0.2597], ["P", "2g", 0, 0.5, 0.3795], ["Se", "2g", 0, 0.5, 0.8686]], "relaxed_in": "r²SCAN+rVV10", "starting_structure": "a calculated one, made by putting other elements into a structure from the Materials Project or the Crystallography Open Database and relaxing it with the learned potential PET-OMat"}, "ground_state": {"method": "r²SCAN+rVV10", "program": "our DFT code", "energy_above_hull_meV_per_atom": 12, "magnetic_order": "none"}, "notes_on_the_results": {"notes": ["VASP then ran HSE06 on three of the defect's structures and on the perfect cell, with the atoms held. Those are the states that were stable in r²SCAN or might become so, and the hybrid hasn't tested any other charge. The valence-band top is the perfect cell's highest level, moved by r²SCAN's step from its k-point to the true top, and the gap of 0.9 eV is HSE06's by our DFT code.", "As the Fermi level rises through the gap, the defect's charge goes from +1 to 0. (+1/0) is shallow: no deeper state of its electron was found, and a hydrogen-like model with a calculated band mass of 0.091 free-electron masses binds it by roughly 0.01 eV. No negative state was found to be stable in the gap (though the crossing (+1/−1) lies only 0.23 eV inside the conduction band).", "Counting from the valence-band top, the study from r²SCAN+rVV10's energies, in the same gap, has (+1/0) shallow, about 0.01 eV from the conduction-band bottom by a hydrogen-like model.", "At a charge of +1, it has 1 Se at 1.52 Å, and one Ag atom has moved 0.7 Å away from it.", "In HSE06 some of the charge is in a band at a charge of 0, so that state is left out.", "These further numbers aren't settled. A state at a charge of 0 isn't counted, since some of the charge is in a band. If it is counted, then by HSE06's own states, at +1, 0 and −1, (+1/0) lies 0.72 eV inside the conduction band. The energy of so spread an electron depends on the cell. At its one k-point, the perfect crystal's lowest empty level lies 0.93 eV above the conduction-band bottom, and the electron gains up to 0.08 eV by exchange with itself."]}, "run_times": {"this_property": ["Our DFT code, r²SCAN single point, 2 runs (8 atoms): 8 s (50 k-points) and 14 s (243 k-points) on 4 vCPUs (AMD EPYC).", "Our DFT code, r²SCAN single point with band energies, 2 runs (8 atoms, 128 k-points): 12 s (bands at 3 k-points) and 20 s (bands at 78 k-points) on 4 vCPUs (AMD EPYC).", "Our DFT code, HSE06 single point, 2 runs (8 atoms, 147 k-points): 49 to 68 s each on 16 vCPUs (AMD EPYC).", "Our DFT code, r²SCAN single point with band energies (8 atoms, 147 k-points, bands at 4 k-points): 12 s on 4 vCPUs (AMD EPYC).", "Our DFT code, r²SCAN DFPT permittivity and Born charges with their ground state (8 atoms, 36 k-points): 3.8 min on 4 vCPUs (AMD EPYC).", "Our DFT code, r²SCAN DFPT Γ-point phonons with their ground state (8 atoms, 36 k-points): 12 min on 4 vCPUs (AMD EPYC).", "pydefect, finite-size charge corrections, 14 runs: 2 to 3 s each on 4 vCPUs (AMD EPYC), summing to 33 s.", "Its runs, timed or not, include those on the perfect crystal, and the semilocal search for the defect's structures."]}}